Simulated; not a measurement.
{"property": "capture of carriers at a defect's level", "host": "β-Ga₂O₃", "formula": "Ga2O3", "space_group": "C2/m", "defect": "Li on a site of Ga next to Li on a site of Ga", "symbol": "Li_Ga–Li_Ga", "level": "(0/-1)", "lies_on": "site 1 of Ga's 2 kinds (4 O at a mean 1.84 Å in the crystal) and site 1 of Ga's 2 kinds (4 O at a mean 1.84 Å in the crystal)", "series": ["Capture at the levels of Li_Ga–Li_Ga in β-Ga₂O₃", "Capture at the (0/-1) level of Li_Ga in β-Ga₂O₃, alone and with a neighbouring defect"], "method": "Every value is calculated by DFT, and not measured, in our plane-wave PAW DFT code. Each is under its method's name: the screened hybrid HSE06; DD-r²SCAN, which is r²SCAN with a share of 1/ε∞ = 0.265 of unscreened exact exchange; the middle-range hybrid HISS; or plain r²SCAN, whose gap is too narrow. The cell has 170 sites, on r²SCAN's lattice, with one mean-value k-point and smooth cutoffs centred on 510 eV (HSE06 and HISS) and 540 eV (DD-r²SCAN and r²SCAN). Each charge's start came from a search of many sites, shapes and spins in r²SCAN and HSE06, on an earlier build. HSE06 relaxed those starts. To find two states that a downhill path joins, one charge's structure is then given the other charge and relaxed. Each method relaxed both states at those spins, and followed each along the line through the minima, with closed shells kept unpolarised. Lower electronic states were searched for at both minima's structures, and not at the other points. The points take a looser SCF tolerance than the default, which moved a test's energy by under 0.2 meV. Where the carrier leaves its orbital on the defect, the difference of the two curves is extended as a straight line. Levels have Kumagai and Oba's correction (Phys. Rev. B 89, 195205), and count from that method's own band edges. The ions beyond the cell are added, as a second vibration that a point charge displaces, to the relaxation energies, Huang–Rhys factors, light, barriers and cross-sections. Cross-sections follow Alkauskas, Yan and Van de Walle (Phys. Rev. B 90, 075202), on each method's anharmonic curves. All take HSE06's electron–phonon coupling with the bands within 26 meV of the edge, uncorrected for the cell's charge, and a point charge's Sommerfeld factor at HSE06's harmonic mean mass. That analysis is by our own code. There is no spin–orbit coupling, dispersion term, vibrational entropy or narrowing of the gap by vibrations.", "lab_check": {"result": "This kind missed most of the marks that were set before it was compared with measurements. Only its levels passed. The figures are HSE06's, mostly for Si, Ge and GaN, and no gate oxide or silicon nitride was checked.", "levels": "Passed in HSE06 and DD-r²SCAN, and missed in the other two. 55 of 57 were found, and missed by 0.13 eV on average (10% of the gap), and by up to 0.67. DD-r²SCAN's missed by 0.13, HISS's by 0.18 and r²SCAN's by 0.28. Differences within a host missed by 0.14 eV, which is 90% of their mean size, though those over 0.2 eV had the right sign in 93% of pairs. The only three in oxides (Ga₂O₃ and ZnO) were all about 0.4 eV too shallow (34 to 71% of their depth). HSE06's gaps of GaN and AlN are 8% too narrow, and the other hybrids' 5 to 16% too wide. Oxides' gaps may be further off.", "relaxation_energies": "Missed. 20 were too large by 0.17 eV on average (53% of the measured mean), as an offset and not a factor, and the other hybrids' were larger still. In GaN about 0.07 eV of that comes from how the measured ones are defined. Changes within a host were good to 28%, and those over 0.1 eV had the right sign in 96% of pairs. Ten phonon energies were 37% too low, largely as they leave out the ions beyond the cell.", "light": "Missed. All 16 energies were too low, by 0.45 eV on average (17%; DD-r²SCAN's missed by 12% and HISS's by 11%) and by up to 1.3 in ZnO, though changes over 0.2 eV within a host all had the right sign. Ten widths in GaN were within 11% on average, but their order was unreliable.", "cross_sections": "Missed badly. 30 of 44 got a value. The 16 that release under three times their relaxation energy were off by a median factor of 10, and by up to 10⁵. The other 14 were off by a median factor of about 6,000, and by up to 10¹⁰ or more, nearly all too low, as were all 7 at attractive centres.", "barriers": "Missed. The cross-sections' own had a value for only 11, which missed by 0.02 eV on average, or as much as their size. Of the 16 classical barriers on the curves, 8 were under 0.1 eV, and the rest were 0.12 to 2.3 eV. So a high barrier or a small cross-section here doesn't show that the real capture is slow."}, "known_error": "A random sample, of 69 levels of 25 defects, was repeated in HSE06 in a cell about twice as large, at one k-point. In gaps over 2 eV the levels moved by 0.3% of the gap on average, the relaxation energies by 1.5% of their mean and the barriers by 5% of theirs. In narrower gaps those were 1.3%, 7% and 27%, the last mostly in a few cases. Cross-sections typically moved under twofold, but at worst by over 10⁵ (in Ge). By the later, fuller set of those repeats, about one in nine distances between the minima, and one in seven Huang–Rhys factors, moved by 10% or more. Searching 26 crossings in all coordinates changed their barriers by about 20% of their mean, and lowered 5 by over 0.1 eV. In a small cell, VASP's HSE06 repeated 172 sums of the two relaxation energies to 0.3% of their mean in the wider gaps, and to 0.5% in the narrower. In one more it ended in another electronic state, and was 55% higher. A barrier that rests on an extended curve is rough. Searching 61 defects again, with three times the random moves, found a lower state at 7 of their 183 stable charges (4%).", "definitions": "Q is the mass-weighted distance along the straight line from the higher charge's minimum (x = 0) to the lower's (x = 1). A charge's relaxation energy is its energy at the other's structure above its own minimum. Its phonon energy is from the cell's curvature along Q about that minimum, and its Huang–Rhys factor counts the phonons in its relaxation. A barrier on the curves is the least classical energy at which the two states meet, with the carrier at its band's edge. Tunnelling or a crossing off the line can make a real activation energy far lower, and a repulsive centre's field adds to it. Marcus's is (released − λ)²/4λ, for the mean relaxation energy λ, where the two are within twofold. A capture is inverted if it releases more than the final charge's relaxation energy. Light's energies are vertical ones, between the level and that band's edge. They're given where they lie in the gap and both charges keep the carrier on the defect, and don't show that it glows. A width is at half height, for a Gaussian. It takes one vibration along the line for all those in the cell, and so is narrower than they would give wherever soft and stiff ones both take part. A cross-section is for direct capture by many phonons alone, into one final structure, and is the coefficient over √(3kT/m), with the density-of-states mass. It leaves out capture through excited or hydrogen-like states, other vibrations, Auger capture and light, so a real one can be far larger. The carrier is taken to be in its band, though many oxides trap holes by themselves. A host's atom between the sites, with an empty site beside it, has sometimes just swung aside by about 1 Å, with its bonds whole. A small v is a vacancy.", "notes_with_values_in_HSE06_unless_they_name_another_method": ["In this host HSE06 traps a hole with no defect, about 0.24 eV from its band's edge. So a defect binds one only by as much as its level is deeper than that.", "Some of these results are doubtful; see the notes after them."], "band_gap_eV": {"HSE06": 4.21, "DD-r²SCAN": 5.54, "HISS": 5.39, "r²SCAN": 3.02}, "level_above_valence_band_eV": {"HSE06": 2.06, "DD-r²SCAN": 2.63, "HISS": 2.79, "r²SCAN": 0.89}, "distance_between_the_minima_u½Å": {"HSE06": 3.1, "DD-r²SCAN": 3.04, "HISS": 3.04, "r²SCAN": 3.22}, "longest_move_of_an_atom_Å": {"HSE06": 0.4, "DD-r²SCAN": 0.39, "HISS": 0.39, "r²SCAN": 0.42}, "part_of_each_relaxation_energy_from_ions_beyond_the_cell_eV": 0.3, "states": [{"charge": 0, "net_spin_μB": 0, "structure_in_HSE06": "One Li lies on a 4-fold site of Ga, with 4 O at 1.85 to 2.07 Å. One Li lies on a 4-fold site of Ga, with 4 O at 1.85 to 2.07 Å. Those two atoms are 3.58 Å apart. Of the host's other atoms, these have drawn together: O–O from 2.81 to 1.46 Å and O–O from 2.81 to 1.46 Å.", "relaxation_energy_eV": {"HSE06": 2.46, "DD-r²SCAN": 2.76, "HISS": 3.18, "r²SCAN": 1.3}, "phonon_energy_meV": {"HSE06": 89, "DD-r²SCAN": 90, "HISS": 95, "r²SCAN": 80}, "Huang_Rhys_factor": {"HSE06": 28.0, "DD-r²SCAN": 31.0, "HISS": 34.0, "r²SCAN": 16.0}}, {"charge": -1, "net_spin_μB": 1, "structure_in_HSE06": "One Li lies on a 4-fold site of Ga, with 4 O at 1.87 to 2.10 Å. One Li lies on a 4-fold site of Ga, with 4 O at 1.87 to 2.10 Å. Those two atoms are 3.55 Å apart. Of the host's other atoms, these have drawn together: O–O from 2.81 to 1.46 Å.", "relaxation_is_a_rough_one_from_an_extended_curve_in": "HSE06, DD-r²SCAN, HISS and r²SCAN", "relaxation_energy_eV": {"HSE06": 3.98, "DD-r²SCAN": 4.19, "HISS": 4.44, "r²SCAN": 3.52}, "phonon_energy_meV": {"HSE06": 42, "DD-r²SCAN": 44, "HISS": 45, "r²SCAN": 36}, "Huang_Rhys_factor": {"HSE06": 92.0, "DD-r²SCAN": 92.0, "HISS": 95.0, "r²SCAN": 93.0}}], "electron_capture": {"reaction": "Li_Ga–Li_Ga(0) + e⁻ → Li_Ga–Li_Ga(-1)", "centre": "neutral", "energy_released_eV": {"HSE06": 2.15, "DD-r²SCAN": 2.91, "HISS": 2.6, "r²SCAN": 2.14}, "barrier_rests_on_an_extended_curve_in": "HSE06, DD-r²SCAN, HISS and r²SCAN", "barrier_on_the_curves_eV": {"HSE06": "0.1 to 0.3, by where the extension begins", "DD-r²SCAN": "0.0 to 0.1, by where the extension begins", "HISS": "0.1 to 0.2, by where the extension begins", "r²SCAN": "0.0 to 0.2, by where the extension begins"}, "Marcus's_barrier_eV": {"HSE06": 0.09, "DD-r²SCAN": 0.02, "HISS": 0.1}, "no_cross_section": "No usable electron–phonon coupling was obtained."}, "hole_capture": {"reaction": "Li_Ga–Li_Ga(-1) + h⁺ → Li_Ga–Li_Ga(0)", "centre": "attractive", "energy_released_eV": {"HSE06": 2.06, "DD-r²SCAN": 2.63, "HISS": 2.79, "r²SCAN": 0.89}, "barrier_on_the_curves_eV": {"HSE06": 0.06, "DD-r²SCAN": 0.01, "HISS": 0.03}, "Marcus's_barrier_eV": {"HSE06": 0.1, "DD-r²SCAN": 0.05, "HISS": 0.07}, "no_cross_section": "No usable electron–phonon coupling was obtained."}, "agreement_between_methods": {"the_level_lies": {"in the gap's lower half": "HSE06, DD-r²SCAN and r²SCAN", "in the gap's upper half": "HISS"}, "the_electron's_capture_is": {"not inverted": "HSE06, DD-r²SCAN, HISS and r²SCAN"}, "the_hole's_capture_is": {"not inverted": "HSE06, DD-r²SCAN, HISS and r²SCAN"}, "range_of_λ_among_the_hybrids_as_percent_of_its_mean": 17}, "atoms_in_HSE06": {"orbital_that_takes_the_carrier": "By Löwdin's projections at x = 0.5 and one k-point, which can make like atoms differ, it has 43% on O8 (mostly p) and 43% on O6 (mostly p), and 1% on the half of the atoms that is furthest from the defect.", "bonds_and_near_distances_that_change_most_Å_from_0_to_-1": ["O8–O6 1.456 → 2.243", "O8–Ga3 2.158 → 1.945", "Ga2–O6 2.153 → 1.941", "O6–Li2 2.074 → 1.910", "O8–Li1 2.074 → 1.912", "Ga1–O6 1.952 → 1.838"], "columns": "atom | place at x = 0, in Å from the defect's middle | move to x = 1, in Å | moments at x = 0 and 1, in μB | Bader charges likewise", "nearest_atoms": ["Li1 | -0.82 0.00 -1.59 | 0.03 -0.04 -0.01 | 0.00 0.00 | 0.89 0.89", "Li2 | 0.82 0.00 1.59 | -0.03 -0.04 0.00 | 0.00 0.00 | 0.89 0.89", "O1 | -1.08 0.00 -3.42 | -0.03 0.00 -0.02 | 0.00 0.00 | -1.40 -1.39", "O2 | 1.08 0.00 3.42 | 0.03 0.00 0.01 | 0.00 0.00 | -1.40 -1.39", "O3 | 2.18 0.00 0.32 | -0.01 0.02 -0.01 | 0.00 0.00 | -1.36 -1.36", "O4 | -2.18 0.00 -0.32 | 0.02 0.02 0.00 | 0.00 0.00 | -1.36 -1.36", "O5 | 0.16 1.60 -0.71 | 0.01 0.01 0.00 | 0.00 0.00 | -0.73 -0.72", "O6 | -0.16 -1.60 0.71 | -0.10 0.05 0.38 | 0.00 0.46 | -0.73 -1.06", "O7 | -0.17 1.60 0.71 | 0.00 0.01 0.00 | 0.00 0.00 | -0.72 -0.72", "O8 | 0.17 -1.60 -0.71 | 0.10 0.05 -0.38 | 0.00 0.47 | -0.72 -1.06", "Ga1 | 0.76 -3.07 1.60 | -0.06 0.05 0.02 | 0.00 0.01 | 1.97 1.97", "Ga2 | -2.30 -1.48 0.95 | 0.10 0.00 0.02 | 0.00 0.01 | 2.03 2.04", "Ga3 | 2.31 -1.48 -0.95 | -0.10 0.00 -0.02 | 0.00 0.01 | 2.03 2.04", "O9 | -2.41 -2.97 2.17 | -0.10 -0.04 0.01 | 0.00 0.01 | -1.34 -1.34"]}, "curves_in_HSE06": {"columns": "x | Q in u½Å | the cell's energy in eV above its own minimum, of Li_Ga–Li_Ga(0) | of Li_Ga–Li_Ga(-1). Brackets mark a point that the curve leaves out, as one charge's electrons are changing their state there or before it, and a dash one that wasn't obtained.", "points": ["-0.41 | -1.27 | 2.667 | (5.490)", "-0.32 | -1.01 | 1.450 | (4.275)", "-0.23 | -0.71 | 0.625 | (3.452)", "-0.17 | -0.52 | 0.297 | (3.124)", "0.00 | 0.00 | 0.000 | (2.813)", "0.25 | 0.77 | 0.376 | 1.854", "0.50 | 1.55 | 1.092 | 0.678", "0.75 | 2.32 | 1.742 | 0.142", "1.00 | 3.10 | 2.164 | 0.000", "1.24 | 3.84 | 2.438 | 0.099", "1.60 | 4.97 | (2.809) | 0.536", "2.04 | 6.31 | (3.368) | 1.278", "2.73 | 8.46 | – | 2.725"]}, "host_crystal": {"primitive_cell_Å": ["0.0000 3.0398 0.0000", "-1.3888 0.0000 5.6410", "6.1283 -1.5199 0.0022"], "supercell_matrix": [[-2, -2, -1], [-4, 1, 0], [1, -1, -2]], "nearest_image_Å": 12.6, "means_over_directions_in_r²SCAN": {"optical_permittivity": 3.78, "static_permittivity": 11.0, "mean_longitudinal_optical_phonon_meV": 80}, "masses_of_one_band_and_valley_in_HSE06": {"electron": {"density_of_states": 0.27, "harmonic_mean": 0.27}, "hole": {"density_of_states": 3.7, "harmonic_mean": 3.6}}}, "notes_on_the_results": {"notes_with_values_in_HSE06_unless_they_name_another_method": ["At the other charge's structure Li_Ga–Li_Ga(0) has a lower electronic state than the one whose values are given: by 0.66 eV in HSE06 (net spin 2 μB), 0.97 eV in DD-r²SCAN (net spin 2 μB), 0.99 eV in HISS (net spin 2 μB) and 0.41 eV in r²SCAN (net spin 2 μB).", "Li_Ga–Li_Ga(-1) is never the lowest charge (a negative U), by at least 0.04 eV: 0 and -2 are equal at 2.02 eV from the valence band's edge, though their lowest states and its own aren't all on one kind of site."]}, "run_times": ["HSE06 relaxation and search for lower electronic states in our DFT code, 3 runs (170 atoms): 25 to 39 s each on one H100.", "HSE06 in our DFT code: both charges' relaxations, the points of both curves, and the searches for lower electronic states (170 atoms): 313 s on one H100.", "HSE06 relaxation of the perfect supercell, and band edges in the primitive cell, in our DFT code (170 atoms): 19 s on one H200.", "DD-r²SCAN in our DFT code: both charges' relaxations, the points of both curves, and the searches for lower electronic states (170 atoms): 317 s on one H100.", "DD-r²SCAN relaxation of the perfect supercell, and band edges in the primitive cell, in our DFT code (170 atoms): 17 s on one H200.", "HISS in our DFT code: both charges' relaxations, the points of both curves, and the searches for lower electronic states (170 atoms): 353 s on one H100.", "HISS relaxation of the perfect supercell, and band edges in the primitive cell, in our DFT code (170 atoms): 51 s on one H200.", "r²SCAN in our DFT code: both charges' relaxations, the points of both curves, and the searches for lower electronic states (170 atoms): 1,151 s on 32 vCPUs (Intel Xeon 6975P-C).", "r²SCAN relaxation of the perfect supercell, and band edges in the primitive cell, in our DFT code (170 atoms): 20 s on 32 vCPUs (AMD EPYC)."]}